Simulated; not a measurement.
{"subject": "A step of wet etching: the Si–O bond of Si(OH)₃–OAl(OH)₃⁻, attacked in water by OH⁻, with 3 further water molecules", "context": "The cluster is a free molecule that stands for one site of a silicate of Al, with no lattice to hold it. A metal starts with at most four neighbours here, fewer than it has in many solids, and so may react far more easily than its film. Its levels include its uptake of water, which is taken to be fast, so they aren't like for like with a nonmetal's. It can take up only the case's own few waters, which it shares with any second metal, so it may still have too few. The etchant is met in TMAH, KOH and ammonia baths. Clusters and etchants are crossed systematically, so this needn't be a workable etch, and one step's rate isn't a film's etch rate.", "cluster_smiles": "[OH][Al-]([OH])([OH])[O:2][Si:1](O)(O)O", "etchant_smiles": "[OH-:3]", "numbered_atoms": "1 is the centre, 2 leaves it, and 3 or an atom like it attacks. Protons on N, O, S and halogens are free to move, so the names are of the starting forms.", "total_charge": -2, "method": {"search": "A learned potential (OrbMol-v2), with a correction for the solvent that we fitted to DFT, searched at random for the complexes, intermediates and saddles, with protons passing directly or by way of the other molecules. It kept only paths on which the named etchant breaks the named bond, though a water may bind the centre too, and which leave the cluster's other bonds whole. So an attack by another of the molecules, on another bond or on a capping group may be faster. It also left out structures with a further bridge to a metal, which can be much lower. Most of that search ran on a quicker network that we taught to copy the potential, which then refined the lowest. A second search tried more of the waters on each metal, and other ways of sharing them and their protons, at the minima and saddles of the likelier paths, and a third did so again at those that then seemed to decide the barrier. DFT converged those that seemed clearly lower, and ωB97M-V chose among them. B3LYP-D4 binds each of a metal's ligands about 10 kJ/mol more weakly than ωB97M-V. That, and its liking for H₃O⁺, were then allowed for in choosing those forms, the paths and the side wells. All structures are closed shells, so no path by way of radicals, or of the solid's own electrons and holes, was searched.", "structures_and_vibrations": "B3LYP-D4 in PySCF, in a C-PCM continuum of water with SMD's radii (but at least 2 Å for metals), then converged the lowest candidates, followed each saddle downhill to both its ends by relaxations in short steps, and gave the vibrations, by differences of its forces. Its basis is def2-SVP on H to F, and def2-TZVP on heavier atoms without the main groups' f functions, with diffuse functions on N, chalcogens and halogens. Every structure, vibration and energy here is from DFT or beyond. ", "energies": "Final energies are single points by PySCF, in the def2-TZVPD basis with density fitting, in SMD's continuum of water at 25 °C, with SMD18's radii for Br and I and at least 2 Å for each metal. Elements past Kr have def2's scalar-relativistic core potentials, and there is no other relativity, no spin–orbit coupling and no counterpoise correction. The second continuum is C-PCM, with 1.2 times the van der Waals radii (1.32 Å for H, and at least 2.4 Å for metals) and no surface tensions. The values in a vacuum are on the same structures. There most ions with two or more negative charges don't bind their last electrons, which only the basis holds in. CCSD(T) is a composite estimate of its basis limit in a vacuum, with ωB97M-V's solvation energy added: Hartree–Fock in quadruple zeta, MP2's correlation extrapolated from triple and quadruple zeta (both by PySCF), and Psi4's DLPNO-CCSD(T) less its local MP2 in triple zeta, with its normal cut-offs, but for a tight one on pairs and looser ones on triples. The bases are jun-cc-pV(n+d)Z for H, B to F and Al to Cl, cc-pwCVnZ for the d block, and aug-cc-pwCVnZ less its highest diffuse shell for the heavier p block, with core potentials from Cu on. The d block's outer cores and the heavier p block's d shells are correlated, and other cores are frozen. On 14 small reactions of ours, the local approximation was 0.014 eV (0.6% of their mean size) from canonical CCSD(T) on average, and at most 0.04 eV (3%), and bound every complex a little too weakly.", "charges_and_bond_orders": "Charges, Wiberg's bond orders (both in intrinsic atomic orbitals) and frontier levels are ωB97M-V's in SMD. Atoms are numbered by their lines in that point's own structure, and angles are in degrees.", "free_energies": "A free energy adds to each method's energy the zero-point and thermal terms of a rigid rotor and harmonic oscillator, with Grimme's free-rotor entropy for soft modes, at 1 mol/L. Each state is the lowest arrangement that was found for it, with no symmetry number or entropy of conformers, so values are for one bond. Changes of conformer and of hydrogen bonds, the moves of protons away from an intermediate's centre or within the reactants' and products' complexes, and a metal's uptake of water are all taken to be fast.", "barriers_and_rates": "The barrier is the largest rise in free energy along the path, from the separate reactants, their complex, or any intermediate that is reached before that rise's top. B3LYP-D4, with estimated thermal terms, judges which minima off the path are so reached. But where such a minimum seemed deep enough to raise the barrier, and its way in lay within about 30 kJ/mol of that top, ωB97M-V at 25 °C settles it for all methods. Every method's barrier is along the path that is lowest by ωB97M-V, which needn't be its own lowest. Rates are Eyring's, with no tunnelling or recrossing. The continuum is that of pure water at 25 °C at every temperature, which is a rough stand-in for a hot or concentrated bath, and its own entropy is counted in the energy. Bringing molecules together costs a gas's entropy here, so a barrier from the separate reactants probably grows too fast with temperature, by roughly 15 kJ/mol in 100 K, and these rates give no reliable activation energy."}, "known_errors": "These calculations missed their check against measurements, in every method. On 31 measured rates of molecules in water, ωB97M-V's barriers are 13 kJ/mol (17%) off on average, which is over a hundredfold in rate. It orders 49 of 53 clearly different pairs of molecules' rates rightly, but its differences are about as far off as the measured ones are large. Against 19 etch rates of Si, Ge and their compounds, each taken as one site's barrier, it's 27 kJ/mol (30%) off, and orders only 16 of 21 clear pairs rightly, so it doesn't predict selectivities. Its 22 activation energies are 30 kJ/mol (51%) too low on average. No molecule tested an oxidation, fluoride's attack on Si, or any bond of Si or Ge but Si–O, and nothing tested HfO₂, ZrO₂, a low-k film or any III–V compound but AlN. For Si–O bonds, ωB97M-V's barriers are 13 kJ/mol (19%) too high on average for four methylsiloxanes with H₃O⁺ and OH⁻, but 30 (30%) too low against six etch rates of silica. Water's own path also runs in such a bath, so a barrier above water's doesn't mean that this etchant slows the step. In our own tests, three new searches in place of the one, with an earlier and less thorough way of following them up, moved 102 barriers by 4 kJ/mol (6%) on average, 13 of them by over 10, and by at most 26. Converging and vibrating the structures again in a triple-zeta basis on every atom moved 21 smaller cases' barriers by 1.2 kJ/mol (1.4%) on average, and by at most 4. The forces leave out the grid's response. Adding it, on a finer grid, moved 34 structures' free energies by 0.3 kJ/mol on average (0.4% of a typical barrier), and by at most 3.", "separate_reactants": {"about": "The zero of every level is the cluster alone at 1 mol/L, and the etchant together with its waters at 1 mol/L, each in the continuum. Its metal has taken up no more water there, so the other levels include any that it then binds.", "cluster": {"centre": "Si6", "centre's_charge": 1.94, "centre's_neighbours": [{"atoms": "Si6–O5", "group": "O(Al), which leaves", "length_ang": 1.606, "bond_order": 0.81, "charge": -1.09, "hydrogen_bonds_accepted": 0}, {"atoms": "Si6–O7", "group": "OH", "length_ang": 1.648, "bond_order": 0.72, "charge": -0.92, "hydrogen_bonds_accepted": 0, "angle_from_the_leaving_atom": 114}, {"atoms": "Si6–O8", "group": "OH", "length_ang": 1.651, "bond_order": 0.72, "charge": -0.92, "hydrogen_bonds_accepted": 0, "angle_from_the_leaving_atom": 112}, {"atoms": "Si6–O9", "group": "OH", "length_ang": 1.644, "bond_order": 0.74, "charge": -0.95, "hydrogen_bonds_accepted": 0, "angle_from_the_leaving_atom": 110}], "highest_filled_eV": -10.406, "lowest_empty_eV": 0.567}, "etchant_with_its_waters": {"molecules": "OH⁻ + 3 H₂O", "highest_filled_eV": -9.85}}, "mechanism": "associative: the centre takes a new group, and the bond breaks afterwards", "lowest_path_found": [{"point": "the reactants' complex", "molecules": "AlSiH₅O₇²⁻ + 4 H₂O", "free_energy_at_25_C_kJ_per_mol": {"ωB97M-V": 2.3, "PBE0-D3(BJ)": -0.2, "r²SCAN-D4": -6.4, "LC-ωPBE-D3(BJ)": 8.3, "ωB97M-V in C-PCM": 1.9}, "energy_without_thermal_terms_by_ωB97M-V_kJ_per_mol": -86.8, "centre": "Si6", "centre's_charge": 1.86, "centre's_neighbours": [{"atoms": "Si6–O5", "group": "O(Al), which leaves", "length_ang": 1.623, "bond_order": 0.76, "charge": -1.08, "hydrogen_bonds_accepted": 0}, {"atoms": "Si6–O7", "group": "OH", "length_ang": 1.676, "bond_order": 0.67, "charge": -0.94, "hydrogen_bonds_accepted": 0, "angle_from_the_leaving_atom": 108}, {"atoms": "Si6–O8", "group": "OH", "length_ang": 1.669, "bond_order": 0.7, "charge": -0.97, "hydrogen_bonds_accepted": 0, "angle_from_the_leaving_atom": 108}, {"atoms": "Si6–O9", "group": "O", "length_ang": 1.594, "bond_order": 0.93, "charge": -1.11, "hydrogen_bonds_accepted": 2, "angle_from_the_leaving_atom": 115}]}, {"point": "saddle 1", "what": "Between the two ends of its descents, Si6–O13 forms.", "unstable_mode_per_cm": "229i", "that_mode_mostly_changes": ["Si6–O13"], "free_energy_at_25_C_kJ_per_mol": {"ωB97M-V": 56.3, "PBE0-D3(BJ)": 61.9, "r²SCAN-D4": 53.6, "LC-ωPBE-D3(BJ)": 65.3, "ωB97M-V in C-PCM": 53.6}, "energy_without_thermal_terms_by_ωB97M-V_kJ_per_mol": -27.4, "centre": "Si6", "centre's_charge": 1.88, "centre's_neighbours": [{"atoms": "Si6–O5", "group": "O(Al), which leaves", "length_ang": 1.603, "bond_order": 0.79, "charge": -1.07, "hydrogen_bonds_accepted": 0}, {"atoms": "Si6–O7", "group": "OH", "length_ang": 1.669, "bond_order": 0.71, "charge": -0.93, "hydrogen_bonds_accepted": 0, "angle_from_the_leaving_atom": 117}, {"atoms": "Si6–O8", "group": "OH", "length_ang": 1.708, "bond_order": 0.61, "charge": -0.91, "hydrogen_bonds_accepted": 1, "angle_from_the_leaving_atom": 99}, {"atoms": "Si6–O9", "group": "OH", "length_ang": 1.669, "bond_order": 0.7, "charge": -0.93, "hydrogen_bonds_accepted": 0, "angle_from_the_leaving_atom": 119}, {"atoms": "Si6–O13", "group": "OH", "length_ang": 2.318, "bond_order": 0.23, "charge": -0.92, "hydrogen_bonds_accepted": 2, "angle_from_the_leaving_atom": 85}]}, {"point": "intermediate 1", "what": "an adduct", "molecules": "AlSiH₇O₈²⁻ + 3 H₂O", "free_energy_at_25_C_kJ_per_mol": {"ωB97M-V": 44.0, "PBE0-D3(BJ)": 50.3, "r²SCAN-D4": 41.2, "LC-ωPBE-D3(BJ)": 52.0, "ωB97M-V in C-PCM": 45.5}, "energy_without_thermal_terms_by_ωB97M-V_kJ_per_mol": -54.6, "centre": "Si6", "centre's_charge": 1.85, "centre's_neighbours": [{"atoms": "Si6–O5", "group": "O(Al), which leaves", "length_ang": 1.64, "bond_order": 0.74, "charge": -1.08, "hydrogen_bonds_accepted": 0}, {"atoms": "Si6–O7", "group": "OH", "length_ang": 1.714, "bond_order": 0.63, "charge": -0.9, "hydrogen_bonds_accepted": 1, "angle_from_the_leaving_atom": 122}, {"atoms": "Si6–O8", "group": "OH", "length_ang": 1.785, "bond_order": 0.53, "charge": -0.91, "hydrogen_bonds_accepted": 1, "angle_from_the_leaving_atom": 92}, {"atoms": "Si6–O9", "group": "OH", "length_ang": 1.704, "bond_order": 0.67, "charge": -0.93, "hydrogen_bonds_accepted": 0, "angle_from_the_leaving_atom": 119}, {"atoms": "Si6–O13", "group": "OH", "length_ang": 1.829, "bond_order": 0.51, "charge": -0.93, "hydrogen_bonds_accepted": 1, "angle_from_the_leaving_atom": 94}]}, {"point": "saddle 2", "what": "Between the two ends of its descents, H26 moves from O13 to O5.", "unstable_mode_per_cm": "352i", "that_mode_mostly_changes": ["O13–H26", "O5–H26"], "free_energy_at_25_C_kJ_per_mol": {"ωB97M-V": 69.8, "PBE0-D3(BJ)": 69.9, "r²SCAN-D4": 59.8, "LC-ωPBE-D3(BJ)": 73.3, "ωB97M-V in C-PCM": 69.5}, "energy_without_thermal_terms_by_ωB97M-V_kJ_per_mol": -13.5, "centre": "Si6", "centre's_charge": 1.85, "centre's_neighbours": [{"atoms": "Si6–O5", "group": "OH(Al), which leaves", "length_ang": 1.891, "bond_order": 0.44, "charge": -0.96, "hydrogen_bonds_accepted": 0}, {"atoms": "Si6–O7", "group": "OH", "length_ang": 1.749, "bond_order": 0.58, "charge": -0.97, "hydrogen_bonds_accepted": 0, "angle_from_the_leaving_atom": 178}, {"atoms": "Si6–O8", "group": "OH", "length_ang": 1.68, "bond_order": 0.69, "charge": -0.94, "hydrogen_bonds_accepted": 0, "angle_from_the_leaving_atom": 90}, {"atoms": "Si6–O9", "group": "OH", "length_ang": 1.699, "bond_order": 0.66, "charge": -0.93, "hydrogen_bonds_accepted": 0, "angle_from_the_leaving_atom": 88}, {"atoms": "Si6–O11", "group": "OH", "length_ang": 1.681, "bond_order": 0.7, "charge": -0.96, "hydrogen_bonds_accepted": 0, "angle_from_the_leaving_atom": 90}], "other_changing_bonds": [{"atoms": "O5–H26", "length_ang": 1.122, "bond_order": 0.51}, {"atoms": "O13–H26", "length_ang": 1.323, "bond_order": 0.34}]}, {"point": "intermediate 2", "what": "an adduct", "molecules": "AlSiH₉O₉²⁻ + 2 H₂O", "free_energy_at_25_C_kJ_per_mol": {"ωB97M-V": 49.9, "PBE0-D3(BJ)": 63.2, "r²SCAN-D4": 50.4, "LC-ωPBE-D3(BJ)": 58.5, "ωB97M-V in C-PCM": 53.3}, "energy_without_thermal_terms_by_ωB97M-V_kJ_per_mol": -44.5, "centre": "Si6", "centre's_charge": 1.86, "centre's_neighbours": [{"atoms": "Si6–O5", "group": "OH(Al), which leaves", "length_ang": 1.863, "bond_order": 0.44, "charge": -0.86, "hydrogen_bonds_accepted": 0}, {"atoms": "Si6–O7", "group": "OH", "length_ang": 1.679, "bond_order": 0.7, "charge": -0.96, "hydrogen_bonds_accepted": 0, "angle_from_the_leaving_atom": 89}, {"atoms": "Si6–O8", "group": "OH", "length_ang": 1.681, "bond_order": 0.69, "charge": -0.97, "hydrogen_bonds_accepted": 0, "angle_from_the_leaving_atom": 91}, {"atoms": "Si6–O9", "group": "OH", "length_ang": 1.755, "bond_order": 0.58, "charge": -0.97, "hydrogen_bonds_accepted": 0, "angle_from_the_leaving_atom": 173}, {"atoms": "Si6–O11", "group": "OH", "length_ang": 1.7, "bond_order": 0.66, "charge": -0.94, "hydrogen_bonds_accepted": 0, "angle_from_the_leaving_atom": 85}]}, {"point": "saddle 3", "what": "Between the two ends of its descents, Si6–O5 breaks.", "unstable_mode_per_cm": "167i", "that_mode_mostly_changes": ["O5–Si6"], "free_energy_at_25_C_kJ_per_mol": {"ωB97M-V": 62.6, "PBE0-D3(BJ)": 75.0, "r²SCAN-D4": 60.9, "LC-ωPBE-D3(BJ)": 72.9, "ωB97M-V in C-PCM": 65.4}, "energy_without_thermal_terms_by_ωB97M-V_kJ_per_mol": -29.5, "centre": "Si6", "centre's_charge": 1.88, "centre's_neighbours": [{"atoms": "Si6–O5", "group": "OH(Al), which leaves", "length_ang": 2.254, "bond_order": 0.25, "charge": -0.91, "hydrogen_bonds_accepted": 0}, {"atoms": "Si6–O7", "group": "OH", "length_ang": 1.655, "bond_order": 0.74, "charge": -0.96, "hydrogen_bonds_accepted": 0, "angle_from_the_leaving_atom": 84}, {"atoms": "Si6–O8", "group": "OH", "length_ang": 1.701, "bond_order": 0.64, "charge": -0.95, "hydrogen_bonds_accepted": 0, "angle_from_the_leaving_atom": 173}, {"atoms": "Si6–O9", "group": "OH", "length_ang": 1.649, "bond_order": 0.74, "charge": -0.96, "hydrogen_bonds_accepted": 0, "angle_from_the_leaving_atom": 85}, {"atoms": "Si6–O11", "group": "OH", "length_ang": 1.67, "bond_order": 0.7, "charge": -0.93, "hydrogen_bonds_accepted": 0, "angle_from_the_leaving_atom": 81}]}, {"point": "the products' complex", "molecules": "AlH₄O₄⁻ + SiH₃O₄⁻ + 3 H₂O", "free_energy_at_25_C_kJ_per_mol": {"ωB97M-V": 9.8, "PBE0-D3(BJ)": 9.0, "r²SCAN-D4": 3.5, "LC-ωPBE-D3(BJ)": 14.8, "ωB97M-V in C-PCM": 10.4}, "energy_without_thermal_terms_by_ωB97M-V_kJ_per_mol": -66.5, "centre": "Si6", "centre's_charge": 1.87, "centre's_neighbours": [{"atoms": "Si6–O5", "group": "OH(Al), which leaves", "length_ang": 4.578, "bond_order": 0, "charge": -0.96, "hydrogen_bonds_accepted": 1}, {"atoms": "Si6–O7", "group": "OH", "length_ang": 1.663, "bond_order": 0.7, "charge": -0.93, "hydrogen_bonds_accepted": 0}, {"atoms": "Si6–O8", "group": "OH", "length_ang": 1.659, "bond_order": 0.71, "charge": -0.96, "hydrogen_bonds_accepted": 0}, {"atoms": "Si6–O9", "group": "O", "length_ang": 1.595, "bond_order": 0.92, "charge": -1.07, "hydrogen_bonds_accepted": 3}, {"atoms": "Si6–O11", "group": "OH", "length_ang": 1.652, "bond_order": 0.72, "charge": -0.96, "hydrogen_bonds_accepted": 0}]}], "barrier": {"at_25_C_kJ_per_mol": {"ωB97M-V": 69.8, "PBE0-D3(BJ)": 75.1, "r²SCAN-D4": 67.4, "LC-ωPBE-D3(BJ)": 73.3, "ωB97M-V in C-PCM": 69.5}, "range_over_the_methods_kJ_per_mol": 7.7, "that_range_as_percent_of_ωB97M-V's_barrier": 11, "by_ωB97M-V_it_runs": "from the separate reactants to saddle 2", "its_parts_by_ωB97M-V_kJ_per_mol": {"energy_in_a_vacuum": 203.4, "the_continuum": -216.9, "zero_point_energy": 17.4, "thermal_enthalpy": -9.1, "minus_T_times_entropy": 75.0}, "the_same_rise_by_the_structures'_B3LYP-D4_kJ_per_mol": 76.2}, "rates": [{"celsius": 25, "barrier_by_ωB97M-V_kJ_per_mol": 69.8, "log10_of_the_rate_per_second_with_1_mol_per_L_of_etchant": {"ωB97M-V": 0.6, "PBE0-D3(BJ)": -0.4, "r²SCAN-D4": 1.0, "LC-ωPBE-D3(BJ)": -0.1, "ωB97M-V in C-PCM": 0.6}}, {"celsius": 80, "barrier_by_ωB97M-V_kJ_per_mol": 83.0, "log10_of_the_rate_per_second_with_1_mol_per_L_of_etchant": {"ωB97M-V": 0.6, "PBE0-D3(BJ)": -0.2, "r²SCAN-D4": 1.9, "LC-ωPBE-D3(BJ)": 0.1, "ωB97M-V in C-PCM": 0.6}}], "net_reaction": {"about": "That bond's reaction with the neutral reagent, between separate molecules in the continuum with no explicit water, each at 1 mol/L but for water, which is pure. Against eight measured equilibria, ωB97M-V's net reactions are 28 kJ/mol (109%) too favourable for the four in which HF replaces a borate's OH, and 6 (47%) off on average for the rest.", "smiles": "O + [OH][Al-]([OH])([OH])[O][Si](O)(O)O >> O[Si](O)(O)O + [OH][Al-]([OH])([OH])[OH]", "free_energy_at_25_C_kJ_per_mol": {"ωB97M-V": 23.9, "PBE0-D3(BJ)": 25.4, "r²SCAN-D4": 25.4, "LC-ωPBE-D3(BJ)": 24.9, "CCSD(T)": 24.9, "ωB97M-V in C-PCM": 31.6}, "energy_without_thermal_terms_by_ωB97M-V_kJ_per_mol": 47.0}, "starts_in_the_search": 9147, "doubts": ["With a charge of -2, the continuum's errors are likely to be much larger than usual."], "series": ["Si(OH)₃ bound to a metal through O, in which what changes is the group that leaves", "Si(OH)₃–OAl(OH)₃⁻ with each etchant"], "structures_ang": {"the separate cluster": ["O 1.105 -1.327 -2.375", "Al 0.993 -0.065 -1.155", "O 2.656 0.481 -0.985", "O -0.158 1.234 -1.548", "O 0.311 -0.672 0.365", "Si -0.845 -0.169 1.360", "O -0.302 0.356 2.824", "O -1.900 -1.383 1.733", "O -1.627 1.117 0.699", "H 0.286 -1.773 -2.626", "H 2.823 1.187 -0.347", "H 0.060 1.892 -2.220", "H 0.039 -0.305 3.444", "H -2.213 -1.940 1.004", "H -1.228 1.368 -0.175"], "the reactants' complex": ["O -0.018 1.223 -1.707", "Al -1.549 0.490 -1.163", "O -1.773 -1.147 -1.824", "O -2.832 1.585 -1.678", "O -1.458 0.297 0.562", "Si -0.607 -0.121 1.879", "O -1.618 -0.038 3.213", "O -0.219 -1.739 1.760", "O 0.658 0.803 2.176", "O 0.935 2.790 0.399", "O 0.352 -2.524 -0.825", "O 2.960 -0.006 1.333", "O 2.131 -0.442 -1.273", "H 0.009 1.593 -2.600", "H -1.895 -1.224 -2.780", "H -3.742 1.277 -1.574", "H -2.434 -0.555 3.149", "H -0.002 -2.059 0.850", "H 0.618 2.336 -0.414", "H 0.822 2.084 1.099", "H 1.064 -1.865 -1.009", "H -0.447 -2.114 -1.247", "H 3.147 -0.862 1.747", "H 2.052 0.279 1.705", "H 1.393 0.200 -1.422", "H 2.455 -0.263 -0.357"], "saddle 1": ["O 2.514 -1.191 -0.085", "Al 1.023 -1.041 0.857", "O 1.302 -0.963 2.609", "O 0.004 -2.433 0.443", "O 0.342 0.496 0.426", "Si -0.872 1.438 -0.032", "O -0.486 2.888 -0.762", "O -1.313 2.086 1.485", "O -2.350 0.751 -0.390", "O -0.750 0.520 3.705", "O -0.816 -1.975 -2.173", "O 2.208 0.325 -2.407", "O -0.412 0.653 -2.165", "H 2.933 -2.059 -0.140", "H 1.546 -1.783 3.059", "H -0.761 -2.592 1.013", "H -0.177 2.730 -1.668", "H -2.108 2.636 1.493", "H -2.302 0.312 -1.254", "H -0.011 -0.042 3.367", "H -0.558 -2.208 -1.251", "H -0.985 1.088 2.935", "H 1.218 0.488 -2.359", "H -0.676 -0.980 -2.208", "H -0.900 1.085 -2.882", "H 2.386 -0.232 -1.615"], "intermediate 1": ["O 2.075 -2.654 -0.230", "Al 1.356 -1.180 0.433", "O 2.157 0.201 -0.352", "O 1.656 -1.182 2.189", "O -0.372 -1.138 0.253", "Si -1.605 -0.213 -0.307", "O -1.366 1.406 -0.815", "O -1.961 0.396 1.333", "O -3.170 -0.885 -0.366", "O 0.141 1.034 2.876", "O 0.740 2.561 0.593", "O 1.150 0.128 -2.913", "O -1.327 -0.692 -2.050", "H 2.025 -2.763 -1.189", "H 1.812 1.067 -0.059", "H 2.579 -1.158 2.473", "H -1.161 1.468 -1.759", "H -2.663 1.061 1.344", "H -3.367 -1.239 -1.244", "H 0.738 0.260 2.735", "H -0.027 2.227 0.069", "H -0.670 0.798 2.345", "H 0.237 -0.166 -2.665", "H 0.617 2.124 1.467", "H -1.193 -1.647 -2.127", "H 1.598 0.186 -2.033"], "saddle 2": ["O 2.204 1.125 -1.112", "Al 0.535 1.378 -0.603", "O -0.229 2.482 -1.738", "O 0.535 1.964 1.076", "O -0.365 -0.145 -0.435", "Si -2.133 -0.450 0.164", "O -3.776 -0.677 0.716", "O -1.921 0.679 1.390", "O -2.673 0.043 -1.369", "O 1.938 0.110 2.583", "O -1.761 -2.074 0.392", "O 3.047 -1.102 0.293", "O 0.797 -2.289 -0.492", "H 2.366 0.997 -2.056", "H -1.185 2.601 -1.664", "H 0.672 2.904 1.252", "H -4.238 -1.356 0.207", "H -1.052 1.130 1.419", "H -1.933 0.223 -1.965", "H 1.423 0.812 2.120", "H 2.372 -0.373 1.842", "H -0.852 -2.339 0.109", "H 2.257 -1.652 0.014", "H 2.897 -0.272 -0.219", "H 0.851 -2.621 -1.399", "H 0.223 -1.097 -0.525"], "intermediate 2": ["O -1.351 -0.684 -1.147", "Al 0.175 0.245 -1.519", "O 0.203 2.062 -1.488", "O -0.106 0.071 -3.344", "O 0.365 0.334 0.448", "Si -0.642 1.138 1.793", "O -1.965 0.220 1.318", "O -0.503 2.637 1.045", "O -1.480 1.790 3.190", "O 2.073 -2.577 0.261", "O 0.585 0.574 2.825", "O -0.710 -3.057 0.075", "O 1.789 -0.598 -1.480", "H -1.924 -0.840 -1.909", "H -0.056 2.489 -2.315", "H 0.542 0.535 -3.890", "H -1.845 -0.194 0.428", "H -0.211 2.551 0.102", "H -2.314 2.216 2.955", "H 2.003 -1.812 -0.387", "H 0.258 -2.956 0.203", "H 0.425 0.835 3.743", "H 2.279 -2.163 1.112", "H -0.973 -2.214 -0.371", "H 2.089 -0.880 -2.354", "H 1.294 0.278 0.707"], "saddle 3": ["O 2.443 0.501 -0.264", "Al 0.878 1.017 0.526", "O -0.537 1.591 -0.498", "O 0.615 0.666 2.302", "O 0.183 -0.742 0.181", "Si -1.838 -1.486 0.847", "O -1.256 -1.208 2.370", "O -3.308 -2.229 1.272", "O -2.418 -0.173 0.034", "O 2.245 -0.614 -2.648", "O -1.341 -2.815 -0.035", "O -0.259 0.633 -3.050", "O 1.554 2.736 0.800", "H 3.112 1.199 -0.265", "H -0.672 2.547 -0.508", "H 0.776 1.399 2.909", "H -0.533 -0.520 2.420", "H -3.825 -1.725 1.914", "H -1.749 0.530 -0.203", "H 2.140 -1.565 -2.496", "H 2.346 -0.214 -1.728", "H -0.536 -2.628 -0.539", "H 0.597 0.155 -2.986", "H -0.387 0.996 -2.137", "H 0.945 3.331 1.258", "H 0.823 -1.380 0.524"], "the products' complex": ["O 2.521 3.435 -0.184", "Al 1.476 2.039 -0.429", "O -0.129 2.464 -1.057", "O 1.341 1.249 1.162", "O 2.048 0.873 -1.628", "Si -1.845 -0.387 0.425", "O -3.369 -0.852 0.901", "O -1.193 0.413 1.723", "O -0.945 -1.614 -0.052", "O 1.535 -1.547 1.033", "O -2.153 0.721 -0.761", "O 0.330 -1.167 -2.392", "O -1.670 -4.057 0.613", "H 2.722 3.985 -0.952", "H -0.495 3.301 -0.738", "H 1.752 1.694 1.915", "H -3.447 -1.756 1.237", "H -0.266 0.740 1.586", "H -1.387 -3.123 0.367", "H 1.621 -0.573 1.121", "H 0.624 -1.641 0.644", "H -1.418 1.376 -0.913", "H 0.939 -0.433 -2.140", "H -0.169 -1.355 -1.552", "H -1.296 -4.201 1.494", "H 2.875 0.416 -1.424"]}, "run_times": ["search by a learned potential (OrbMol-v2) plus a model of solvation (26 atoms): 665 s on 32 vCPUs (AMD EPYC).", "convergence of saddles, with the descents to their ends, by B3LYP-D4 in C-PCM water, in PySCF, 6 runs (26 atoms): 494 to 986 s each on 8 vCPUs (AMD EPYC, Intel Xeon).", "relaxation of the lowest candidates by B3LYP-D4 in C-PCM water, in PySCF, 8 runs (15 to 26 atoms): 57 to 597 s each on 8 vCPUs (AMD EPYC, Intel Xeon).", "search by a learned potential (OrbMol-v2) plus a model of solvation, 5 runs (11 to 26 atoms): 147 to 1,180 s each on 16 vCPUs (AMD EPYC).", "vibrations by B3LYP-D4 in C-PCM water, in PySCF, 9 runs (15 to 26 atoms): 213 to 1,196 s each on 16 vCPUs (AMD EPYC, Intel Xeon).", "def2-TZVPD single points in PySCF, in four functionals in SMD water, and in ωB97M-V also in C-PCM and a vacuum, 11 runs (26 atoms): 501 to 663 s each on 8 vCPUs (AMD EPYC, Intel Xeon).", "relaxation of the lowest candidates by B3LYP-D4 in C-PCM water, in PySCF, 4 runs (3 to 11 atoms): 17 to 110 s each on 4 vCPUs (AMD EPYC).", "vibrations by B3LYP-D4 in C-PCM water, in PySCF, 4 runs (3 to 11 atoms): 7 to 126 s each on 4 vCPUs (AMD EPYC, Intel Xeon).", "search by a learned potential (OrbMol-v2) plus a model of solvation, 3 runs (3 to 9 atoms): 10 to 208 s each on 4 vCPUs (AMD EPYC).", "def2-TZVPD single points in PySCF, in four functionals in SMD water, and in ωB97M-V also in C-PCM and a vacuum, 5 runs (3 to 15 atoms): 18 to 252 s each on 4 vCPUs (AMD EPYC, Intel Xeon)."]}